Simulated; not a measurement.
{"formula": "Sr2FeCrAsO3", "space_group": "P4/nmm", "property": "band gap", "method": {"name": "HSE06, without phonons or spin–orbit coupling", "program": "dft", "known_error": "In our tests on 44 magnetic insulators of 3d metals, HSE06 missed the measured gap, mostly an edge of absorption, by 0.7 eV on average, and was usually too wide."}, "notes": ["Whether the gap is direct is judged in the zone of the magnetic cell, which is twice as large as the crystal's primitive cell and folds its bands.", "HSE06 can hold up moments and open a false gap in a compound that is really a metal, as many with one d electron or a mixed valence are.", "The remaining notes are on the crystal's structure and ground state.", "In square sheets of Fe in tetrahedra, r²SCAN gives moments that are too large, and often a gap. Real crystals with such sheets are mostly metals, with smaller moments or, as in FeSe and LiFeAs, no magnetic order.", "r²SCAN can choose the wrong magnetic order, or give one to a crystal that really has none."], "caution": "The crystal's structure or ground state is in some doubt; see the notes after the results.", "structure": {"origin_choice": 2, "cell": {"a": 3.931, "c": 15.805}, "sites": [["Sr", "2c", 0.25, 0.25, 0.1967], ["Sr", "2c", 0.25, 0.25, 0.415], ["Fe", "2a", 0.75, 0.25, 0], ["Cr", "2c", 0.25, 0.25, 0.6885], ["As", "2c", 0.25, 0.25, 0.9088], ["O", "2c", 0.25, 0.25, 0.5695], ["O", "4f", 0.75, 0.25, 0.2967]], "relaxed_in": "r²SCAN", "starting_structure": "a calculated one from the Materials Project"}, "values": {"band_gap_eV": 1.19, "gap_type": "indirect", "least_direct_gap_eV": 1.29}, "ground_state": {"method": "r²SCAN", "program": "dft", "energy_above_hull_meV_per_atom": 0, "band_gap_eV": 0.33, "magnetic_order": "antiferromagnetic"}, "notes_on_the_results": {"notes": ["The remaining notes are on the crystal's structure and ground state.", "In its magnetic order, a distortion strains the crystal by up to 0.5%, which is averaged out in the structure that is given."]}, "run_times": {"this_property": ["HSE06 single point with band energies (32 atoms, 18 k-points, bands at 3 k-points, spin-polarised): 43 s on 32 vCPUs (AMD EPYC)."]}}